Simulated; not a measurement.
{"formula": "Y2Co3Al", "space_group": "P6_3/mmc", "property": "optical response and colour of a metal", "method": {"name": "r²SCAN", "program": "dft", "known_error": "In our tests on 21 metals, its reflectance near 633 nm missed the measured one by 4 percentage points in the median, but by 19 to 28 in copper, TiN and AuAl₂, and in an earlier test by 38 in VN."}, "notes": ["The spectrum is that of independent particles, without local fields or spin–orbit coupling. The free electrons' damping isn't calculated, but taken as 0.1 eV. The transitions between bands are smeared by 0.1 eV, and their lifetimes, which would smooth peaks and dips, are left out.", "A reflectance is a flat surface's at normal incidence, and the colour is that of its mirror reflection in daylight. They and ε are means over polarisations. The film is free-standing and has that mean ε, and the sunlight is AM1.5G. The sphere is far smaller than the wavelength, and a value for a range is a mean over photon energy. The dip is the lowest clear local minimum from 390 to 750 nm, and its place is only rough.", "These are the figures of the magnetic order that is given, and can change much with that order. The plasma energy and colour can be far off if the moments are false.", "The lowest plasmon is taken as the first energy at which ε₁ rises through zero with an ε₂ under 2, or under 5 if that zero is sharp. The strongest peak of energy loss can lie far higher. Over 8 eV ε₁ often grazes zero, so the plasmon can be many eV wide, and another zero could have counted. Its energy hasn't been tested against measurement.", "The remaining notes are on the crystal's structure and ground state.", "r²SCAN puts the magnetic metals Cr, Fe and Co too low in energy beside many of their compounds, so one that has been made can seem unstable, most of all where that element is among its competing phases.", "r²SCAN can give a metal moments that are too large, or that the real one lacks, and can choose the wrong order."], "structure": {"cell": {"a": 5.183, "c": 8.644}, "sites": [["Y", "4f", "1/3", "2/3", 0.0694], ["Co", "6h", 0.8277, 0.6554, 0.25], ["Al", "2a", 0, 0, 0]], "relaxed_in": "r²SCAN", "starting_structure": "a calculated one from the Alexandria database"}, "values": {"unscreened_plasma_energy_of_free_electrons_eV": 2.59, "least_unscreened_plasma_energy_over_polarisations_eV": 2.02, "polarisation_of_plasmon_and_onset": "along c", "lowest_plasmon_eV": 14.95, "interband_onset_eV": null, "reflectance_percent": {"450 nm": 57, "550 nm": 56, "633 nm": 58, "650 nm": 58}, "permittivity_at_633_nm": {"ε1": -3.1, "ε2": 21}, "dip_in_reflectance": {"wavelength_nm": 480, "reflectance_percent": 53}, "interband_ε2": {"0.5 eV": 66, "0.75 eV": 51, "1 eV": 46, "1.25 eV": 35, "1.5 eV": 30, "2 eV": 21, "3 eV": 13, "5 eV": 6.1}, "plasmonic_quality_−ε1/ε2_at_633_nm": 0.15, "colour_CIELAB": {"L*": 80, "a*": 2, "b*": 0, "C*": 2}, "sunlight_absorbed_by_an_opaque_piece_percent": 40, "daylight_through_a_10_nm_film_percent": 23, "width_of_hyperbolic_range_eV": 0.0, "absorption_of_a_small_sphere_in_water_um2_per_um3": {"400 to 700 nm": 15, "700 to 1350 nm": 4.5}, "mean_interband_ε2_from_800_to_2500_nm": 44}, "ground_state": {"method": "r²SCAN", "program": "dft", "energy_above_hull_meV_per_atom": 37, "magnetic_order": "ferromagnetic"}, "notes_on_the_results": {"notes": ["The free electrons' plasma energy is 2.59 eV (2.0 across c and 3.5 along c). The plasmon is given for light polarised along c, where the crystal conducts best. That polarisation's ε₁ first rises through zero at 0.55 eV, but with an ε₂ of 50 that is too damped to count as a plasmon. The lowest zero that is sharp, or has little loss, is the plasmon at 14.95 eV.", "For light polarised along c, the ε₂ of the transitions between bands is already over 1 at 0.3 eV, the lowest energy that is looked at, so no onset is given. A clear window, in which it stays under 1 just above the plasmon, is looked for only where the plasmon lies under 5 eV.", "The absorption of a small sphere of it in water has no strong, clear peak between 0.5 and 5 eV, but rises to 78 μm² per μm³ by 5 eV. The sphere's plasmon needs ε₁ near −3.5 and a small ε₂.", "From 0.93 eV to 1.45 eV, ε₁ is negative for one polarisation and positive for another, and that is the widest of several such stretches. But to count as hyperbolic it has to be larger in size than ε₂ in both, and no such range is 0.05 eV wide. Within that stretch it comes nearest at 0.97 eV, where ε is 3.9 + 42i across c and −6.1 + 61i along c."]}, "run_times": {"this_property": ["r²SCAN single point with independent-particle optics (12 atoms, 600 k-points, 192 bands, k·p interpolation between the k-points, spin-polarised): 2.0 min on 16 vCPUs (AMD EPYC)."]}}